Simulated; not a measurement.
{"series": "Core levels of the products of the adsorption of light diatomic gases on bare Co(0001)", "what_changes": "the molecule", "about": "These values are gathered from the members' own records, and the series may have further members that aren't given here. A pair of members is compared in the methods that have both. The methods disagree on it if two put it in opposite orders, each by more than any stated margin, and it's otherwise too close to tell if one is within that margin. Signs are counted likewise. A percentage is null where the mean size is within the margin. Agreement between methods doesn't show that they're right.", "quantities": [{"quantity": "shift from the substrate's own line, of a surface atom that the species has changed, in eV", "methods_and_checks": ["Plane-wave PAW DFT in VASP 6.6.1, as the difference of total energies with and without a core hole, corrected on a surface for the hole's periodic images. Each functional takes the same structure, which r²SCAN+rVV10 in our DFT code relaxed, mostly from a learned potential's proposal. Each element's binding energies are tied to one measured line, so the functionals' agreement on their size shows little, and it's their changes between members that test them. The runs have a frozen core, and on our test molecules r²SCAN's 2p shifts of Al, Si, P and S were on average 6 to 7% larger than all-electron PySCF's, by up to 0.6 eV, and some metals' were off by as large a share or more. A small shift whose initial- and final-state parts nearly cancel can be off by a larger one. A member with unlike atoms of an element gives the sort that its note names. Unless the quantity names an element, that atom can be of another element from one member to the next, as the one that binds comes first. Outside metals each face has its own zero, its vacuum level, so a change of binding energy between faces includes that of their potentials, and spectra wouldn't show it as it stands. Members can differ in their site and coverage, and their own records have the known errors."], "members": [{"member": "H2", "note": "2p3/2 of surface Co bonded to 2 H and 9 Co; its own record has a doubt", "r²SCAN": -0.1, "RPBE": -0.16, "PBEsol": -0.18}, {"member": "O2", "note": "2p3/2 of surface Co bonded to 9 Co, and to O of the species; its own record has a doubt", "r²SCAN": 0.03, "RPBE": 0.03, "PBEsol": 0.02}], "agreement": {"margin": 0.1, "all methods": {"on_each_member's_sign": {"agree": 0, "disagree": 0, "too_close_to_tell": 2}, "on_each_pair's_order": {"agree": 1, "disagree": 0}}, "RPBE against r²SCAN": {"on_each_member's_sign": {"agree": 0, "disagree": 0, "too_close_to_tell": 2}, "on_each_pair's_order": {"agree": 1, "disagree": 0}, "mean_difference": -0.03, "mean_absolute_difference_as_percent_of_the_mean_size": null, "mean_absolute_difference_in_changes_between_members_as_percent_of_their_mean_size": 46.2}, "PBEsol against r²SCAN": {"on_each_member's_sign": {"agree": 0, "disagree": 0, "too_close_to_tell": 2}, "on_each_pair's_order": {"agree": 1, "disagree": 0}, "mean_difference": -0.045, "mean_absolute_difference_as_percent_of_the_mean_size": null, "mean_absolute_difference_in_changes_between_members_as_percent_of_their_mean_size": 53.8}}}]}